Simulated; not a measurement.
{"formula": "MnScCl6", "space_group": "C2", "property": "effective masses", "method": {"name": "r²SCAN+U+rVV10 without spin–orbit coupling or phonons, as the bare bands' conductivity masses, averaged over each edge's carriers at 300 K", "program": "The DFT code and BoltzTraP2 26.3.1"}, "notes": ["The layers lie in the ab plane.", "A carrier's mass is the harmonic mean over directions.", "The distance to the next band is the least at one k-point, among the states within 0.1 eV of the edge.", "A density-of-states mass is that of one band with both spins which would hold as many carriers.", "The moments are held in their order, which a real crystal may have lost at 300 K. Another order, even of nearly the same energy, can halve or double a heavy mass.", "These masses can depend strongly on the U, and with the same U two codes differed by a quarter in one of our tests. Real carriers in such a crystal may hop as small polarons, which are left out.", "Coordinates of k are in the reciprocal axes of the conventional cell.", "The remaining notes are on the crystal's structure and ground state.", "In our tests on five chlorides and bromides, the gap in r²SCAN with a U was up to 1.5 eV too narrow.", "r²SCAN+U+rVV10 can choose the wrong magnetic order, or give one to a crystal that really has none."], "caution": "Some of these results are doubtful; see the notes after them.", "values": {"electron_mass_mₑ": 3.0, "electron_masses_by_direction_mₑ": {"at 7° from [101]": 2.3, "along b": 3.5, "at 7° from [10−1]": 3.7}, "electron_mass_within_layers_mₑ": 3.2, "electron_density_of_states_mass_mₑ": 2.4, "effective_density_of_conduction_states_at_300_K_per_cm3": 9.1e+19, "conduction_bottom_at": "near k = (0.33, 0, −0.27)", "distance_to_the_next_conduction_band_of_its_spin_eV": 3.03, "distance_to_the_conduction_bottom_of_the_other_spin_eV": 2.58, "hole_mass_mₑ": 2.3, "hole_masses_by_direction_mₑ": {"at 11° from [101]": 1.2, "along b": 2.5, "at 11° from [10−1]": 24}, "hole_mass_within_layers_mₑ": 3.4, "hole_density_of_states_mass_mₑ": 2.1, "effective_density_of_valence_states_at_300_K_per_cm3": 7.7e+19, "valence_top_at": "zone-boundary point k = (0, 1, 0)", "distance_to_the_next_valence_band_of_its_spin_eV": 0.82, "distance_to_the_valence_top_of_the_other_spin_eV": 0.9}, "structure": {"cell": {"a": 6.109, "b": 10.946, "c": 6.1, "beta": 107.06}, "sites": [["Mn", "2a", 0, 0, 0], ["Sc", "2a", 0, 0.6742, 0], ["Cl", "4c", 0.225, 0.8346, 0.2424], ["Cl", "4c", 0.2385, 0.006, 0.773], ["Cl", "4c", 0.2518, 0.651, 0.7536]], "relaxed_in": "r²SCAN+U+rVV10 (U = 1.7 eV on Mn)", "starting_structure": "a calculated one from the Open Quantum Materials Database"}, "ground_state": {"method": "r²SCAN+U+rVV10", "program": "dft", "energy_above_hull_meV_per_atom": 19, "magnetic_order": "ferromagnetic", "kind_of_order_is_decided_in_this_method": false}, "notes_on_the_results": {"notes": ["The gap of these bands, 0.40 eV, is well under HSE06's, 1.44, but HSE06 can overstate the gaps of such compounds, so either may be the nearer.", "The real crystal may be a metal, without these band edges.", "The remaining notes are on the crystal's structure and ground state.", "The magnetic order is undecided, since the lowest states are too close to rank with confidence.", "The gap depends on the order: in r²SCAN+U+rVV10 and on the same k-points, another state, with opposed spins and no net moment, has a gap that is 0.13 eV wider."], "on_the_method": {"known_error": "We have no test on magnets or on bands as narrow as its electrons', whose masses depend strongly on the functional and the U, and whose real carriers often hop as small polarons."}}, "run_times": {"this_property": ["r²SCAN+U+rVV10 single point with band energies, 6 runs (8 atoms, 192 k-points, spin-polarised): from 15 s (bands at 1 k-point) to 46 s (bands at 287 k-points) on 16 vCPUs, summing to 2.4 min.", "BoltzTraP2, band interpolation and Boltzmann transport (8 atoms, 2 bands, 603 irreducible k-points): 6 s on 4 vCPUs (AMD EPYC).", "Together these used 38 vCPU-minutes."]}}